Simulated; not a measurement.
{"fragment": "SiI", "formula": "SiI", "face": "C49-TiSi₂(021)", "about": "Part of a network of reactions for the thermal atomic layer deposition of TiSi2 on itself. The slab was cut from the crystal at rev-vdW-DF2's lattice (a = 3.537, b = 13.585, c = 3.572 Å), and is 8.6 Å thick, with its lowest 56% of atoms held and Si outermost. In rev-vdW-DF2 it had the lowest surface energy, by only 0.1%, of 34 endings of 9 low-index faces that aren't polar, each in its smallest cell, at chemical potentials midway between those of the film's equilibria with its two neighbouring solids. In rev-vdW-DF2's tests of this slab with Cl, CO and an adatom, a finer k-mesh than the energies' moved an energy of adsorption by up to 0.010 eV (0.7%), a wider cell (where the site was the same) by 0.01 eV (0.8%), and more held layers by 0.04 eV (3.3%), where the percentages are of those energies' mean size. By rev-vdW-DF2's static energies this ending would take up more Si even at the film's Si-poor limit, so a lone fragment here binds to a face that would probably be partly covered. The solid TiSi2 of a cycle's reactions is the usual form, against which this one's static energy is -0.015 eV an atom in rev-vdW-DF2. The film is taken to be this form of the crystal, though it may grow in another, or be amorphous.", "method": "Plane-wave PAW DFT. rev-vdW-DF2 made the structures and vibrations, from starts that learned potentials proposed, and r²SCAN+rVV10, optB88-vdW and RPBE are single points on those structures. optB88-vdW is close kin to rev-vdW-DF2, so their agreement shows little, and RPBE has no dispersion, so it binds large fragments too weakly. A star marks what is adsorbed. Each fragment is alone in its cell on a clean face, where a film that grows is crowded and rough. Energies are electronic, with no zero-point energy unless they say so. The slab is Ti30Si60, with its lowest 50 atoms held, in a cell of 1.36 nm² by 25 Å, with a dipole correction. Its k-mesh is 2×2 shifted for structures and 3×3 for energies, which are extrapolated from a Gaussian smearing of 0.2 eV. Each energy had a search for lower electronic states. rev-vdW-DF2's also tested for a magnet, and the other methods have spin only where it found one. Free molecules and solids were relaxed in rev-vdW-DF2 too, in cells and meshes of their own, and each method has one cutoff for them and the slab. Atoms count as bonded within 1.22 times the sum of their covalent radii plus 0.1 Å, and hollows of different stacking aren't told apart. Wavenumbers are with the slab held still, so by the reduced mass the stretch of a bond to one of its atoms is too low, by up to about half where that atom is much the lighter.", "search": "The learned potential PET-MAD relaxed 40 starts, which were made by docking it at random sites. It then tried 16 changes to the lowest. Another learned potential relaxed 48 more starts. DFT relaxed 2 of the proposed structures.", "known_errors": ["Against 9 binding energies of H, O and small molecules on Ru, Rh and Ir, derived from measurements, the mean absolute error was 0.33 eV (29% of the mean size) in rev-vdW-DF2, 0.49 (43%) in r²SCAN+rVV10, 0.33 (29%) in optB88-vdW and 0.29 (25%) in RPBE. In rev-vdW-DF2, all of them were too strong. RPBE's error is mostly that of NH₃ and two alkanes, which it binds too weakly or not at all. In rev-vdW-DF2, 7 differences between them of over 0.2 eV (0.61 on average) were 25% off, and 100% had the right sign. So rev-vdW-DF2 missed our pass mark (0.2 eV and 25%, with differences under 50% off and 85% right in sign). Trends between faces are barely tested. No measured case had a halogen, a precursor or a large ligand, or was on Mo or a compound.", "A random 75 early fragments were searched again, about three times as hard and from another seed. In rev-vdW-DF2 that found a state over 0.1 eV lower (3% of a mean formation energy) in 6 of them, by at most 0.8 eV. The larger ones among them had had about 50 to 65 starts on PET-MAD, where later ones have 112."], "first_starts_that_became_something_else_on_PET-MAD": {"I* + Si*": 9}, "formation_energy_eV": {"reaction": "SiH4(g) + HI(g) → SiI* + 2.5 H2(g)", "rev-vdW-DF2": -1.62, "r²SCAN+rVV10": -1.65, "optB88-vdW": -1.49, "RPBE": -1.13, "range": "0.52 eV, 35% of their mean size (0.16 eV without RPBE)", "signs": "agree"}, "in_rev-vdW-DF2": {"bonded": "Si to 4 Si and 2 Ti", "bonds_to_the_slab_Å": {"Si1–Si(s)": [2.52, 2.52, 2.73, 2.8], "Si1–Ti(s)": [2.68, 2.68]}, "own_bonds_Å": {"Si1–I2": 2.49}, "bader_charge_e": -0.28, "bader_charges_e": {"Si1": 0.16, "I2": -0.44}, "work_function_eV": {"clean": 4.95, "with_it": 4.96}, "d_band_centre_of_the_bonded_atoms_when_clean_eV": 1.01, "largest_move_of_a_slab_atom_Å": 0.18, "wavenumbers_cm-1": "27 28 92 141 233 370", "poses_and_their_eV_above_it_on_the_structures_mesh": [["Si to 4 Si and 2 Ti", 0.0], ["Si to 2 Si and 2 Ti", 0.22]], "structure_Å": "Si1 0.00 0.00 0.66; I2 0.16 0.19 3.14; Si(s) -0.54 -0.63 -2.01; Ti(s) -0.69 1.90 -1.10; Ti(s) 1.98 -0.42 -1.10; Si(s) -2.31 -0.11 -0.36; Si(s) 0.21 -2.30 -0.36; Si(s) 1.75 2.01 0.06"}, "run_times": ["a search for a fragment's poses with the learned potential PET-MAD (92 atoms): 151 s on 16 vCPUs (AMD EPYC).", "relaxations with a learned potential, and not DFT (92 atoms): 5 s on one shared H100.", "rev-vdW-DF2 relaxation of a slab, 3 runs (90 to 92 atoms): 52 to 82 s each on 16 vCPUs (AMD EPYC, Intel Xeon).", "rev-vdW-DF2 single point on a slab, with a search for lower electronic states, 3 runs (90 to 92 atoms): 31 to 373 s each on 16 vCPUs (AMD EPYC, Intel Xeon).", "r²SCAN+rVV10 single point on a slab, with a search for lower electronic states, 2 runs (90 to 92 atoms): 119 to 232 s each on 16 vCPUs (AMD EPYC, Intel Xeon).", "optB88-vdW single point on a slab, with a search for lower electronic states, 2 runs (90 to 92 atoms): 33 to 78 s each on 16 vCPUs (AMD EPYC, Intel Xeon).", "RPBE single point on a slab, with a search for lower electronic states, 2 runs (90 to 92 atoms): 43 to 44 s each on 16 vCPUs (AMD EPYC).", "rev-vdW-DF2 force constants of an adsorbate by finite differences in the DFT code (92 atoms): 149 s on 16 vCPUs (AMD EPYC)."]}